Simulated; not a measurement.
{"fragment": "CCCC", "formula": "C4", "face": "Ru(10-11)", "about": "Part of a network of reactions for the thermal atomic layer deposition of Ru on itself. The slab was cut from the crystal at rev-vdW-DF2's lattice (a = 2.711, c = 4.276 Å), and is 6.5 Å thick, with its lowest 50% of atoms held. In rev-vdW-DF2 its surface energy is 10% above that of the lowest face that was tried, (0001). In rev-vdW-DF2's tests of this slab with Cl, CO and an adatom, a finer k-mesh than the energies' moved an energy of adsorption by up to 0.02 eV (1.0%), a wider cell (where the site was the same) by 0.008 eV (0.4%), and more held layers by 0.09 eV (4.8%), where the percentages are of those energies' mean size.", "method": "Plane-wave PAW DFT. rev-vdW-DF2 made the structures and vibrations, from starts that learned potentials proposed, and r²SCAN+rVV10, optB88-vdW and RPBE are single points on those structures. optB88-vdW is close kin to rev-vdW-DF2, so their agreement shows little, and RPBE has no dispersion, so it binds large fragments too weakly. A star marks what is adsorbed. Each fragment is alone in its cell on a clean face, where a film that grows is crowded and rough. Energies are electronic, with no zero-point energy unless they say so. The slab is Ru56, with its lowest 28 atoms held, in a cell of 0.93 nm² by 22.5 Å, with a dipole correction. Its k-mesh is 2×2 shifted for structures and 3×3 for energies, which are extrapolated from a Gaussian smearing of 0.2 eV. Each energy had a search for lower electronic states. rev-vdW-DF2's also tested for a magnet, and the other methods have spin only where it found one. Free molecules and solids were relaxed in rev-vdW-DF2 too, in cells and meshes of their own, and each method has one cutoff for them and the slab. Atoms count as bonded within 1.22 times the sum of their covalent radii plus 0.1 Å, and hollows of different stacking aren't told apart. Wavenumbers are with the slab held still, so by the reduced mass the stretch of a bond to one of its atoms is too low, by up to about half where that atom is much the lighter.", "search": "The learned potential PET-MAD relaxed 112 starts, which were made by docking it at random sites. It then tried 64 changes to the lowest. Another learned potential relaxed 144 more starts. DFT relaxed 5 of the proposed structures.", "known_errors": ["Against 9 binding energies of H, O and small molecules on Ru, Rh and Ir, derived from measurements, the mean absolute error was 0.33 eV (29% of the mean size) in rev-vdW-DF2, 0.49 (43%) in r²SCAN+rVV10, 0.33 (29%) in optB88-vdW and 0.29 (25%) in RPBE. In rev-vdW-DF2, all of them were too strong. RPBE's error is mostly that of NH₃ and two alkanes, which it binds too weakly or not at all. In rev-vdW-DF2, 7 differences between them of over 0.2 eV (0.61 on average) were 25% off, and 100% had the right sign. So rev-vdW-DF2 missed our pass mark (0.2 eV and 25%, with differences under 50% off and 85% right in sign). Trends between faces are barely tested. No measured case had a halogen, a precursor or a large ligand, or was on Mo or a compound.", "No measured case had B, Si, P, a bare cluster or a C–C scission, and the error in an energy of formation grows with each atom.", "A random 75 early fragments were searched again, about three times as hard and from another seed. In rev-vdW-DF2 that found a state over 0.1 eV lower (3% of a mean formation energy) in 6 of them, by at most 0.8 eV. The larger ones among them had had about 50 to 65 starts on PET-MAD, where later ones have 112."], "formation_energy_eV": {"reaction": "4 CH4(g) → CCCC* + 8 H2(g)", "rev-vdW-DF2": 5.34, "r²SCAN+rVV10": 5.84, "optB88-vdW": 5.53, "RPBE": 6.68, "range": "1.34 eV, 23% of their mean size (0.50 eV without RPBE)", "signs": "agree"}, "formation_energy_per_atom_eV": {"rev-vdW-DF2": 1.34, "r²SCAN+rVV10": 1.46, "optB88-vdW": 1.38, "RPBE": 1.67}, "in_rev-vdW-DF2": {"bonded": "C to 3 Ru; C to 2 Ru (×2); C to 4 Ru", "bonds_to_the_slab_Å": {"C1–Ru(s)": [1.92, 2.23, 2.29], "C2–Ru(s)": [2.19, 2.2], "C3–Ru(s)": [2.06, 2.28], "C4–Ru(s)": [2.0, 2.02, 2.48, 2.52]}, "own_bonds_Å": {"C1–C2": 1.34, "C2–C3": 1.38, "C3–C4": 1.39}, "bader_charge_e": -1.21, "bader_charges_e": {"C1": -0.32, "C2": -0.3, "C3": -0.21, "C4": -0.38}, "work_function_eV": {"clean": 5.2, "with_it": 5.26}, "d_band_centre_of_the_bonded_atoms_when_clean_eV": -1.38, "largest_move_of_a_slab_atom_Å": 0.18, "wavenumbers_cm-1": "160 234 263 313 372 412 440 485 517 894 1293 1579", "poses_and_their_eV_above_it_on_the_structures_mesh": [["C to 3 Ru; C to 2 Ru (×2); C to 4 Ru", 0.0], ["C to 2 Ru (×3); C to 4 Ru", 0.07], ["C to 3 Ru (×2); C to 2 Ru (×2)", 0.16], ["C to 4 Ru; C to 2 Ru; C to 1 Ru; C to 3 Ru", 0.25], ["C to 3 Ru (×2); C to 2 Ru; C to 1 Ru", 0.34]], "structure_Å": "C1 0.00 0.00 1.43; C2 -0.75 1.09 1.65; C3 -1.90 1.82 1.41; C4 -3.23 1.67 1.05; Ru(s) -1.57 0.26 -0.22; Ru(s) 0.68 1.66 0.10; Ru(s) 0.70 -1.20 0.10; Ru(s) -1.61 3.04 -0.23; Ru(s) -4.27 0.23 0.07; Ru(s) -4.31 3.03 0.05"}, "run_times": ["a search for a fragment's poses with the learned potential PET-MAD (60 atoms): 472 s on 16 vCPUs (Intel Xeon).", "relaxations with a learned potential, and not DFT (60 atoms): 16 s on one shared H100.", "rev-vdW-DF2 relaxation of a slab, 6 runs (56 to 60 atoms): 27 to 88 s each on 16 vCPUs (AMD EPYC, Intel Xeon).", "rev-vdW-DF2 single point on a slab, with a search for lower electronic states, 4 runs (56 to 60 atoms): 19 to 681 s each on 16 vCPUs (AMD EPYC, Intel Xeon).", "r²SCAN+rVV10 single point on a slab, with a search for lower electronic states, 2 runs (56 to 60 atoms): 134 to 146 s each on 16 vCPUs (AMD EPYC).", "optB88-vdW single point on a slab, with a search for lower electronic states, 2 runs (56 to 60 atoms): 45 to 150 s each on 16 vCPUs (AMD EPYC, Intel Xeon).", "RPBE single point on a slab, with a search for lower electronic states, 2 runs (56 to 60 atoms): 49 to 65 s each on 16 vCPUs (Intel Xeon).", "rev-vdW-DF2 force constants of an adsorbate by finite differences in the DFT code (60 atoms): 264 s on 16 vCPUs (AMD EPYC)."]}